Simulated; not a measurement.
{"film": "Mo", "face": "Mo(321)", "precursor": "MoH2Cp2", "co_reactants": ["O3", "H2"], "abbreviations": {"CpH": "cyclopentadiene, C5H6", "Cp": "cyclopentadienyl, C5H5"}, "about": "A calculated cycle of thermal atomic layer deposition (ALD), in growth on one face of the film itself, so it says nothing of nucleation on another material. Its values are calculated, and use a measurement only where they say so. The precursor and the process may never have been tried, and volatility wasn't calculated. * marks an adsorbed species, (g) a gas and (s) a solid. Formulas show which atoms are joined, and no multiple bonds.", "caveat": "In rev-vdW-DF2's tests of this slab with Cl, CO and an adatom, a finer k-mesh than the energies' moved an energy of adsorption by up to 0.02 eV (0.9%), a wider cell (where the site was the same) by 0.010 eV (0.5%), and more held layers by 0.007 eV (0.4%), where the percentages are of those energies' mean size.", "series": ["Thermal ALD on Mo(321) with O3 and then H2, in which the metal's precursor changes", "Thermal ALD on Mo(321) from MoH2Cp2, in which the co-reactant changes", "Thermal ALD from MoH2Cp2 and O3 and then H2, in which the film or its face changes"], "conditions": "MoH2Cp2 at 10 Pa for 2 s, then O3 at 100 Pa for 10 s, then H2 at 100 Pa for 10 s, each followed by 5 s in vacuum.", "method": {"slab": "The slab was cut from the crystal at rev-vdW-DF2's lattice (a = 3.149 Å), and is 8.2 Å thick, with its lowest 45% of atoms held. It has narrow (110) terraces, between close-packed steps.", "dft": "Plane-wave PAW DFT in our DFT code. Each adsorbed fragment and each step was calculated alone on a slab about 11 to 14 Å wide. Learned potentials proposed poses and paths, and rev-vdW-DF2 gave the structures and the adsorbates' harmonic vibrations. r²SCAN+rVV10, optB88-vdW and RPBE are single points on those. optB88-vdW is close kin to rev-vdW-DF2, so their agreement shows little. RPBE has no dispersion, and can leave a molecule unbound on those structures, which acts as a false barrier to its landing, so its kinetics means little for bulky precursors.", "network": "The steps were listed by rule: the loss of each ligand, the scissions of small fragments, chosen transfers of H and of ligands, and the ways to volatile products. A step outside that list may be faster. A metal complex or silane that any of our cycles doses is taken only in the pose in which it lands, even where a step makes it on the face. Some have a form that is lower by 0.2 to about 2 eV, so such a step can be far too slow. A larger ligand breaks down only by the one or two routes that a rough search with the learned potential PET-MAD found easiest, and takes H in one order. That choice matters: for one Ru precursor, adding other cycles' carbon fragments cut the growth 7 to 600 times, and the precursor's own deposition thousands of times.", "rates": "Harmonic transition-state theory, on the adsorbates' own modes less a saddle's lowest, with those under 50 cm⁻¹ raised to that, and ideal gases with their full entropy. There's no tunnelling, and equivalent paths count once. Diffusion and a molecule's landing in its adsorbed state are assumed to have no barrier. An atom joins or leaves a solid, with no barrier, as a bare adatom. On a flat face a lone one usually lies well above the solid, so the last ligand may leave more easily at a real step or island. A metal atom can also do so with one of the face's O, as at a kink, and in a further run with one halogen. Either can give etching, which may or may not be real. Where DFT's layers of a compound film's own elements, or of Al or Zn, gather into islands, atoms also pass straight between those and the solids, which can speed etching as well as growth, though a step's values are a lone adatom's. Other atoms first have to leave theirs.", "simulation": "Our own mean-field rate equations, with 15 sites a nm² and nothing fitted to measurements, ran from the clean face for up to 100 cycles. Residues can go on building up for thousands, so even a growth that isn't marked as still changing may later fall, or stop. By-products never return, one with a metal, Si or B but no C or H leaves no faster than its vapour pressure in that functional allows (where it isn't also a reactant, and the calculated solids and 100 Pa of O2 can make it up; RPBE's is often many powers of ten above the others', and can give false etching), and the face keeps its structure. In a cycle, residues stay on top and block the face, and a solid that their chemical potentials favour is only noted. The precursor was also run by itself, on the steps that all its cycles on this face share, and once more with its metal's carbides, nitrides, oxides and phosphides free to grow and one atomic layer of the film within reach. Any carbon of its own can also become graphite, with no barrier, in a third such run, and in no other. In those three its own O, and its N except on a nitride, are crowded as its other fragments are. No other solid has a surface of its own, so the model can miss the growth of an oxide that ends a real window. The cycles ended sooner only where they repeated exactly, or were very slow to integrate. Any others are marked as still changing if their deposit varied by over 5% plus 0.005 atoms a nm² in the last 30, unless they swing. A swing's mean can depend on the time steps. The cycles' time steps are five times shorter than usual here. Bare foreign adatoms that are under 1e-20 a site name no solid, unless the face also holds islands of them, or bare carbon chains.", "crowding": "A fragment's binding weakens as in DFT's layers of it, or of one with the same two or more atoms other than H, and steeply beyond the densest, which a small cell can make too sharp for a large ligand. Any other, and NH3, is raised by the layer's spreading pressure times its van der Waals footprint, and if it's volatile by at most its binding. Any attraction in DFT's layers is left out, unless single atoms gather into islands. A gas with a calculated vapour pressure counts as volatile above 1e-4 Pa, a sharp switch that can itself start or stop the growth. Only this cycle's own layers lend their curves, so another cycle on this face may crowd the same fragment differently. A molecule that may lie on top of the layer takes almost no room, so one that evaporates slowly can pile up past a layer. A metal complex's saddle is raised as its reactants are, and any other by the mean of its two sides. There are no hydrogen bonds between unlike species, so NH3 and H2O are hindered too much. In 5678 of our rev-vdW-DF2 calculations of a fragment or a saddle in a layer of another, made after this rule was chosen, the mean rise was 0.52 eV, and 0.80 eV by this rule, whose mean error was 0.50 eV (77% of the rises' mean size). 40% of those layers were of O, CO, Cl or F, and 75% on pure metals. A full layer can jam, since a step's products need their whole size in it, which can give a false lack of growth. Growth can be very sensitive to those sizes: making one residue 7% smaller cut one cycle's a hundredfold, and giving fragments that differ only in H their own sizes, in place of one, moved some onsets by over 200 K, in several functionals alike. The model also assumes that H crowds only H, that bare metal atoms crowd only each other, that a co-reactant's own O, N, halogen, Si, B, Al or Zn species crowd only each other (but for O beside a halide or oxide precursor), and that all the rest crowd each other. In DFT's layers those groups do crowd each other. The assumption stands in for a real layer's defects and for reactions on top of it, so the groups' amounts can add up to more than a real face holds. One further run has a single group. Where a layer was calculated in two cells, and its lone fragment binds more strongly in the wider one than in the narrower, that gain is left out, as is any smaller repulsion."}, "checks_against_measurements": ["This model missed our pass mark against published processes (70% of each outcome right, and temperatures within 50 K, better than guessing their median and 75% in order). So did an earlier version, whose cases guided its changes. It ran at its own doses, on flat faces, and is fitted to no case, but wasn't built blind to any. Growth counted, self-limited or not, at any temperature that the paper tried, unless one foreign solid stayed favoured. The figures are rev-vdW-DF2's. Its new cases are too few for a pass. Of 6 processes that grew the metal, it grew it in 3, but all of those are just old cases with one more dose. In 6 that grew an oxide or a nitride, it grew no metal, but nothing else either. For 7 precursors, its temperatures of decomposition were a mean 219 K from the published ones (42% of the absolute temperature; +162 K with its sign), or 120 K (23%; +40 K) if their carbon can become graphite, against 85 K for guessing their median. Many of the published ones are only upper bounds, and one is disputed. On the old cases, which are no test of the changes, it grew the metal in 19 of the 24 that did (RPBE in 4, and rev-vdW-DF2 in 2 if every adsorbate crowds every other), and wrongly in 3 of the 11 that didn't. It was off by 78 K (16%; +58 K) in 18 lowest reported temperatures of growth, against 47 K for guessing, and by 267 K (50%; +255 K) in 8 of decomposition, or 126 K (24%; +37 K) with graphite, against 86 K. Temperatures outside 50 to 650 °C count as those ends, and without graphite 9 of the 15 precursors didn't decompose below 650 °C. Most of the processes that grew the metal burn the ligands of Ru, Rh or Ir, and none confirms the model's growth from a chloride, or of a silicide or an aluminide.", "Against the tabulated enthalpies of 26 whole reactions of 12 precursors (halides, carbonyls and RuO₄), for each molecule of precursor, the mean absolute error was 1.57 eV (47% of the mean size) in rev-vdW-DF2, 1.59 (47%) in r²SCAN+rVV10, 1.94 (57%) in optB88-vdW and 1.76 (52%) in RPBE. Every one was too far uphill in every method, so the methods' spread doesn't show this error. VASP repeated three of them in all but RPBE, and was a further 0.05 to 0.36 eV uphill (2% to 13% of the error). In rev-vdW-DF2, 93 differences between them of over 0.3 eV (5.1 on average) were 15% off, and 95% had the right sign. So rev-vdW-DF2 missed our pass mark (0.5 eV and 15%). For 3 that burn two precursors' ligands, the mean absolute error was 5.53 eV (8.9% of the mean size) in rev-vdW-DF2, 4.46 (7.1%) in r²SCAN+rVV10, 5.67 (9.1%) in optB88-vdW and 4.88 (7.8%) in RPBE. So rev-vdW-DF2 missed our pass mark (the same).", "Against 15 barriers of small molecules on Ru, Rh, Ir and NiAl, derived from measurements (three are those of functionals that match molecular beams, one of them RPBE), the mean absolute error was 0.41 eV (46% of the mean size) in rev-vdW-DF2, 0.50 (55%) in r²SCAN+rVV10, 0.35 (39%) in optB88-vdW and 0.16 (18%) in RPBE. On average rev-vdW-DF2 put the 7 from the gas 0.56 eV (77%) too low, the 5 splittings on the surface 0.29 eV (31%) too low and the 3 recombinations 0.28 eV (22%) too high. In rev-vdW-DF2, 29 differences between them of over 0.2 eV (0.87 on average) were 58% off, and 86% had the right sign. So rev-vdW-DF2 missed our pass mark (0.2 eV and 25%, with differences under 50% off and 85% right in sign). RPBE met it. Trends between faces are barely tested. No measured case had a halogen, a precursor or a large ligand, or was on Mo or a silicide.", "Against 9 binding energies of H, O and small molecules on Ru, Rh and Ir, derived from measurements, the mean absolute error was 0.33 eV (29% of the mean size) in rev-vdW-DF2, 0.49 (43%) in r²SCAN+rVV10, 0.33 (29%) in optB88-vdW and 0.29 (25%) in RPBE. In rev-vdW-DF2, all of them were too strong. RPBE's error is mostly that of NH₃ and two alkanes, which it binds too weakly or not at all. In rev-vdW-DF2, 7 differences between them of over 0.2 eV (0.61 on average) were 25% off, and 100% had the right sign. So rev-vdW-DF2 missed our pass mark (0.2 eV and 25%, with differences under 50% off and 85% right in sign). Trends between faces are barely tested. No measured case had a halogen, a precursor or a large ligand, or was on Mo or a compound."], "this_network": {"fragments": 75, "steps": {"with a saddle": 128, "with no saddle on their lowest proposed path": 3, "with an estimated top": 6, "dropped, since a fragment of theirs falls apart by itself": 1, "left out for want of a value": 1}, "layers": 13, "left_out": ["MoH2Cp2* + H* → MoHCp2* + H2*"]}, "how_steps_are_given": "Each functional's list is the reaction energy and the barrier (electronic, in eV), and log10 of the rate constant per second at 200, 300 and 400 °C. All are for the bare face, and count from reactants that lie apart, so crowding changes them. A rate is the constant times each reactant's coverage, and a landing's is for one site at its dose's pressure. The bonds and the prefactor are rev-vdW-DF2's, and the prefactor goes with the electronic barrier at 300 °C. The lists of fastest steps rank only scissions, chosen transfers and desorption, and not additions or most other reverse steps, which may be faster.", "cycle": {"simulation": "rev-vdW-DF2's at 350 °C", "outcome": "self-limited growth", "its last cycle's balance for each Mo atom, to two figures, without traces but with side reactions, which an endless supply of gas can make huge": "MoH2Cp2(g) + 7.7e+06 O3(g) → Mo(s) + 0.088 CpH(g) + 6.1 CO2(g) + 3.5 CO(g) + 5 H2(g) + 1.2e+07 O2(g) + 0.71 H2O(g)", "doubt": "For its gases to leave at 350 °C, the model's crowding has to weaken their binding: O2's by at least 1.6 eV. On a real face they may stay, or react in another way.", "route": "One closed route along that cycle's net flows, for one unit of Mo. Others run beside it, so its net reaction needn't be the balance. On balance this route takes up no H2.", "net": {"reaction": "MoH2Cp2(g) + 20/3 O3(g) → Mo(s) + 10 CO2(g) + 6 H2(g)", "electronic energy, and free energy at 200, 300 and 400 °C with each gas at 1 bar, in eV": {"rev-vdW-DF2": [-49.22, -54.81, -55.86, -56.91], "r²SCAN+rVV10": [-51.64, -57.23, -58.28, -59.33], "optB88-vdW": [-49.85, -55.45, -56.49, -57.55], "RPBE": [-50.01, -55.61, -56.65, -57.71]}, "agreement": "The functionals agree on the sign at 300 °C, where they differ by up to 2.42 eV, or 4% of its mean size.", "by_other_methods": {"about": "Enthalpy at 298 K, partly from measurement. The gases and the solid's free atoms are in each method, in Gaussians, with rev-vdW-DF2's vibrations. The atoms condense by their elements' measured enthalpies of sublimation (CRC Handbook, 2000), and a compound forms from its elements in rev-vdW-DF2. It has no spin–orbit coupling, whose lowering of a heavy atom would put deposition further downhill. No rate or simulation uses it. Against the tabulated enthalpies of 12 reductions of gaseous halides and oxides by H₂, the mean absolute error was 0.46 eV (20% of the mean size) in ωB97M-V, 0.55 (23%) in ωB97M(2) and 0.35 (15%) in CCSD(T). So ωB97M-V missed our pass mark (0.5 eV and 15%). On the 26 reactions by which the slabs' methods were checked, the mean absolute error was 0.72 eV (21% of the mean size) in ωB97M-V, 0.85 (25%) in ωB97M(2) and 0.32 (9.4%) in CCSD(T). On the 3 that burn ligands, the mean absolute error was 1.68 eV (2.7% of the mean size) in ωB97M-V, 1.68 (2.7%) in ωB97M(2) and 0.32 (2.1%) in CCSD(T) (on the 1 that gave a value). No scored case had Rh or Ir.", "enthalpy_at_25_°C_eV": {"CCSD(T)": -53.7, "ωB97M-V": -55.42, "ωB97M(2)": -54.96}}}, "doses": [{"dose": "MoH2Cp2", "sum": "MoH2Cp2(g) → Mo(s) + 6 H2(g) + 5 C2*", "steps": [{"step": "MoH2Cp2(g) → MoH2Cp2*", "rev-vdW-DF2": [-4.55, 0.0, 3.7, 3.7, 3.7], "r²SCAN+rVV10": [-5.07, 0.0, 3.7, 3.7, 3.7], "optB88-vdW": [-4.32, 0.0, 3.7, 3.7, 3.7], "RPBE": [-2.2, 0.0, 3.7, 3.7, 3.7]}, {"step": "MoH2Cp2* → MoH2(Cp)* + (Cp)*", "rev-vdW-DF2": [-1.69, 0.01, 12.4, 12.5, 12.5], "r²SCAN+rVV10": [-1.85, 0.0, 12.5, 12.6, 12.6], "optB88-vdW": [-1.55, 0.0, 12.8, 12.8, 12.7], "RPBE": [-1.5, 0.0, 13.0, 13.0, 12.9], "bonds_at_the_saddle": "Mo–C 2.85 Å", "log10_prefactor": 12.6}, {"step": "MoH2(Cp)* → MoH(Cp)* + H*", "rev-vdW-DF2": [-0.13, 0.26, 10.7, 11.1, 11.5], "r²SCAN+rVV10": [-0.17, 0.28, 10.4, 10.9, 11.3], "optB88-vdW": [-0.17, 0.26, 10.6, 11.1, 11.4], "RPBE": [-0.21, 0.26, 10.6, 11.1, 11.4], "bonds_at_the_saddle": "Mo–H 3.14 Å", "log10_prefactor": 13.4}, {"step": "MoH(Cp)* → Mo(Cp)* + H*", "rev-vdW-DF2": [-0.07, 0.18, 12.0, 12.2, 12.4], "r²SCAN+rVV10": [-0.07, 0.18, 11.9, 12.2, 12.4], "optB88-vdW": [-0.09, 0.18, 12.0, 12.2, 12.4], "RPBE": [-0.11, 0.16, 12.2, 12.4, 12.6], "bonds_at_the_saddle": "Mo–H 2.37 Å", "log10_prefactor": 13.8}, {"step": "Mo(Cp)* → Mo(cyclo[CCHCHCHCH])* + H*", "rev-vdW-DF2": [-0.52, 0.48, 9.5, 10.2, 10.7], "r²SCAN+rVV10": [-0.58, 0.54, 8.8, 9.7, 10.2], "optB88-vdW": [-0.55, 0.51, 9.2, 9.9, 10.5], "RPBE": [-0.54, 0.54, 8.9, 9.7, 10.3], "bonds_at_the_saddle": "C–H 1.61 Å", "log10_prefactor": 14.4}, {"step": "Mo(cyclo[CCHCHCHCH])* → Mo* + cyclo[CCHCHCHCH]*", "rev-vdW-DF2": [0.09, 0.52, 6.5, 7.6, 8.4], "r²SCAN+rVV10": [0.08, 0.54, 6.3, 7.5, 8.3], "optB88-vdW": [-0.08, 0.36, 8.2, 9.0, 9.6], "RPBE": [-0.39, 0.11, 10.9, 11.3, 11.5], "bonds_at_the_saddle": "Mo–C 2.69 Å", "log10_prefactor": 12.2}, {"step": "(Cp)* → cyclo[CCHCHCHCH]* + H*", "rev-vdW-DF2": [-0.28, 0.66, 6.9, 8.0, 8.7], "r²SCAN+rVV10": [-0.35, 0.7, 6.6, 7.7, 8.4], "optB88-vdW": [-0.29, 0.69, 6.7, 7.7, 8.5], "RPBE": [-0.28, 0.68, 6.7, 7.8, 8.6], "bonds_at_the_saddle": "C–H 1.63 Å", "log10_prefactor": 13.8}, {"step": "cyclo[CCHCHCHCH]* → CHCHCHCHC*", "times": "2", "rev-vdW-DF2": [-0.5, 1.06, 3.4, 5.1, 6.3], "r²SCAN+rVV10": [-0.57, 1.11, 2.9, 4.7, 6.0], "optB88-vdW": [-0.32, 1.24, 1.4, 3.5, 4.9], "RPBE": [0.07, 1.59, -2.3, 0.4, 2.3], "bonds_at_the_saddle": "C–C 1.92 Å", "log10_prefactor": 14.4}, {"step": "CHCHCHCHC* → CHCHC* + C2H2*", "times": "2", "rev-vdW-DF2": [-0.55, 0.79, 5.2, 6.6, 7.6], "r²SCAN+rVV10": [-0.65, 0.81, 5.0, 6.4, 7.4], "optB88-vdW": [-0.61, 0.78, 5.3, 6.7, 7.6], "RPBE": [-0.88, 0.73, 5.9, 7.2, 8.1], "bonds_at_the_saddle": "C–C 1.94 Å", "log10_prefactor": 13.6}, {"step": "CHCHC* → CHC* + CH*", "times": "2", "rev-vdW-DF2": [-0.34, 0.89, 4.5, 6.1, 7.2], "r²SCAN+rVV10": [-0.42, 0.95, 3.9, 5.5, 6.7], "optB88-vdW": [-0.24, 1.05, 2.9, 4.7, 6.0], "RPBE": [-0.14, 1.14, 2.0, 3.9, 5.4], "bonds_at_the_saddle": "C–C 1.87 Å", "log10_prefactor": 13.9}, {"step": "C2H2* → CHC* + H*", "times": "2", "rev-vdW-DF2": [-0.31, 0.71, 7.3, 8.4, 9.2], "r²SCAN+rVV10": [-0.37, 0.75, 6.9, 8.1, 8.9], "optB88-vdW": [-0.28, 0.79, 6.4, 7.7, 8.6], "RPBE": [-0.19, 0.89, 5.4, 6.8, 7.9], "bonds_at_the_saddle": "C–H 1.55 Å", "log10_prefactor": 14.6}, {"step": "CHC* → C2* + H*", "times": "4", "rev-vdW-DF2": [-0.21, 0.73, 6.6, 7.7, 8.6], "r²SCAN+rVV10": [-0.31, 0.73, 6.5, 7.7, 8.5], "optB88-vdW": [-0.24, 0.76, 6.2, 7.4, 8.3], "RPBE": [-0.24, 0.77, 6.1, 7.3, 8.2], "bonds_at_the_saddle": "C–H 1.43 Å", "log10_prefactor": 14.1}, {"step": "CH* → C* + H*", "times": "2", "rev-vdW-DF2": [-0.18, 0.76, 6.0, 7.2, 8.1], "r²SCAN+rVV10": [-0.26, 0.78, 5.8, 7.1, 8.0], "optB88-vdW": [-0.19, 0.8, 5.6, 6.9, 7.9], "RPBE": [-0.2, 0.76, 6.0, 7.2, 8.1], "bonds_at_the_saddle": "C–H 1.55 Å", "log10_prefactor": 13.9}, {"step": "2 C* → C2*", "rev-vdW-DF2": [-0.3, 1.32, -0.6, 1.9, 3.6], "r²SCAN+rVV10": [-0.34, 1.4, -1.5, 1.1, 3.0], "optB88-vdW": [-0.32, 1.34, -0.8, 1.7, 3.5], "RPBE": [-0.36, 1.28, -0.1, 2.2, 3.9], "bonds_at_the_saddle": "C–C 1.97 Å", "log10_prefactor": 13.5}, {"step": "2 H* → H2*", "times": "6", "rev-vdW-DF2": [1.09, 1.13, 1.6, 3.8, 5.3], "r²SCAN+rVV10": [1.22, 1.23, 0.1, 2.6, 4.3], "optB88-vdW": [1.1, 1.15, 1.4, 3.6, 5.1], "RPBE": [1.1, 1.13, 1.5, 3.7, 5.2], "bonds_at_the_saddle": "H–H 1.11 Å", "log10_prefactor": 13.7}, {"step": "H2* → H2(g)", "times": "6", "rev-vdW-DF2": [0.44, 0.44, 10.3, 11.0, 11.5], "r²SCAN+rVV10": [0.57, 0.57, 8.9, 9.9, 10.5], "optB88-vdW": [0.41, 0.41, 10.6, 11.3, 11.8], "RPBE": [0.27, 0.27, 12.1, 12.5, 12.8], "log10_prefactor": 14.9}, {"step": "Mo* → Mo(s)", "reaction_energy_eV": {"rev-vdW-DF2": -0.52, "r²SCAN+rVV10": -0.58, "optB88-vdW": -0.5, "RPBE": -0.5}}]}, {"dose": "O3", "sum": "20/3 O3(g) + 5 C2* → 10 CO2(g)", "steps": [{"step": "O3(g) → 3 O*", "times": "20/3", "note": "No minimum was found for O3*, whose pieces stand for it.", "rev-vdW-DF2": [-14.05, 0.0, 5.1, 5.0, 5.0], "r²SCAN+rVV10": [-15.09, 0.0, 5.1, 5.0, 5.0], "optB88-vdW": [-14.18, 0.0, 5.1, 5.0, 5.0], "RPBE": [-12.84, 0.0, 5.1, 5.0, 5.0]}, {"step": "C2* + O* → CCO*", "times": "5", "rev-vdW-DF2": [1.62, 1.89, -7.2, -3.7, -1.3], "r²SCAN+rVV10": [1.78, 2.08, -9.2, -5.4, -2.7], "optB88-vdW": [1.64, 1.9, -7.4, -3.8, -1.4], "RPBE": [1.56, 1.85, -6.9, -3.4, -1.0], "bonds_at_the_saddle": "C–O 1.71 Å", "log10_prefactor": 12.9}, {"step": "CCO* → CO* + C*", "times": "5", "rev-vdW-DF2": [0.04, 0.85, 4.3, 5.8, 6.9], "r²SCAN+rVV10": [0.06, 0.98, 2.9, 4.7, 6.0], "optB88-vdW": [0.04, 0.85, 4.3, 5.8, 6.9], "RPBE": [0.0, 0.85, 4.3, 5.9, 6.9], "bonds_at_the_saddle": "C–C 1.98 Å", "log10_prefactor": 13.3}, {"step": "C* + O* → CO*", "times": "5", "rev-vdW-DF2": [1.35, 1.9, -6.9, -3.4, -0.9], "r²SCAN+rVV10": [1.5, 2.06, -8.6, -4.8, -2.1], "optB88-vdW": [1.36, 1.9, -6.9, -3.4, -0.9], "RPBE": [1.21, 1.83, -6.2, -2.8, -0.4], "bonds_at_the_saddle": "C–O 1.81 Å", "log10_prefactor": 13.3}, {"step": "CO* + O* → CO2*", "times": "10", "rev-vdW-DF2": [1.21, 1.62, -5.1, -2.0, 0.1], "r²SCAN+rVV10": [1.28, 1.73, -6.2, -3.0, -0.7], "optB88-vdW": [1.2, 1.6, -4.9, -1.9, 0.2], "RPBE": [1.24, 1.69, -5.8, -2.6, -0.4], "bonds_at_the_saddle": "C–O 1.65 Å", "log10_prefactor": 12.2}, {"step": "CO2* → CO2(g)", "times": "10", "rev-vdW-DF2": [2.07, 2.07, -5.6, -1.8, 0.9], "r²SCAN+rVV10": [2.34, 2.34, -8.4, -4.1, -1.1], "optB88-vdW": [2.05, 2.05, -5.3, -1.5, 1.1], "RPBE": [1.08, 1.08, 5.0, 7.0, 8.3], "log10_prefactor": 16.5}]}]}, "competing_reactions": {"fastest_steps_of_each_reactant_and_ligand": {"MoH2Cp2*": [{"step": "MoH2Cp2* → MoHCp2* + H*", "rev-vdW-DF2": [-1.11, 0.08, 12.9, 12.9, 12.9], "r²SCAN+rVV10": [-1.23, 0.06, 13.0, 13.0, 13.0], "optB88-vdW": [-1.01, 0.16, 11.9, 12.1, 12.2], "RPBE": [-0.83, 0.1, 12.6, 12.6, 12.7], "bonds_at_the_saddle": "Mo–H 2.17 Å", "log10_prefactor": 13.5}, {"step": "MoH2Cp2* → MoH2(Cp)* + (Cp)*", "values": "as above"}, {"step": "MoH2Cp2* → MoH2(cyclo[CCHCHCHCH])(Cp)* + H*", "rev-vdW-DF2": [-1.48, 0.39, 9.5, 9.9, 10.2], "r²SCAN+rVV10": [-1.65, 0.44, 9.0, 9.5, 9.8], "optB88-vdW": [-1.28, 0.57, 7.5, 8.3, 8.8], "RPBE": [-0.88, 0.81, 5.0, 6.2, 7.0], "bonds_at_the_saddle": "C–H 1.58 Å", "log10_prefactor": 13.3}, {"step": "MoH2Cp2* → MoH2Cp2(g)", "rev-vdW-DF2": [4.55, 4.55, -32.3, -23.6, -17.6], "r²SCAN+rVV10": [5.07, 5.07, -37.7, -28.1, -21.4], "optB88-vdW": [4.32, 4.32, -29.7, -21.5, -15.8], "RPBE": [2.2, 2.2, -7.2, -2.9, 0.0], "log10_prefactor": 16.4}], "H2*": [{"step": "H2* → 2 H*", "rev-vdW-DF2": [-1.09, 0.04, 13.0, 13.1, 13.1], "r²SCAN+rVV10": [-1.22, 0.01, 13.0, 13.1, 13.1], "optB88-vdW": [-1.1, 0.05, 13.0, 13.1, 13.1], "RPBE": [-1.1, 0.03, 13.0, 13.1, 13.1], "bonds_at_the_saddle": "H–H 1.11 Å", "log10_prefactor": 13.4}, {"step": "H2* → H2(g)", "values": "as above"}], "(Cp)*": [{"step": "(Cp)* → cyclo[CCHCHCHCH]* + H*", "values": "as above"}, {"step": "(Cp)* + O* → cyclo[CCHCHCHCH]* + OH*", "rev-vdW-DF2": [0.5, 1.18, 1.3, 3.3, 4.7], "r²SCAN+rVV10": [0.5, 1.25, 0.5, 2.7, 4.2], "optB88-vdW": [0.49, 1.21, 0.9, 3.0, 4.5], "RPBE": [0.38, 1.09, 2.3, 4.1, 5.4], "bonds_at_the_saddle": "C–H 1.55 Å, H–O 1.20 Å", "log10_prefactor": 13.7}]}, "the_precursor_alone": {"about": "One dose and purge of the precursor on the clean face at 400 °C, in rev-vdW-DF2's simulation.", "gases_given_off_less_taken_up_per_nm2": {"H2(g)": 7.7, "MoH2Cp2(g)": -1.3}, "left_on_each_nm2": {"C2*": 5.4, "C*": 2.0}, "one_of_its_routes": "MoH2Cp2(g) → Mo(s) + 6 H2(g) + 4 C2* + 2 C*", "steps": [{"step": "MoH2Cp2(g) → MoH2Cp2*", "values": "as above"}, {"step": "MoH2Cp2* → MoHCp2* + H*", "values": "as above"}, {"step": "MoHCp2* → MoCp2* + H*", "rev-vdW-DF2": [-0.3, 0.05, 12.5, 12.5, 12.6], "r²SCAN+rVV10": [-0.4, 0.05, 12.5, 12.5, 12.6], "optB88-vdW": [-0.3, 0.04, 12.6, 12.6, 12.6], "RPBE": [-0.33, 0.03, 12.6, 12.6, 12.7], "bonds_at_the_saddle": "Mo–H 2.43 Å", "log10_prefactor": 12.9}, {"step": "MoCp2* → Mo(Cp)* + (Cp)*", "rev-vdW-DF2": [-0.48, 0.27, 10.6, 11.0, 11.3], "r²SCAN+rVV10": [-0.46, 0.29, 10.4, 10.8, 11.2], "optB88-vdW": [-0.51, 0.29, 10.3, 10.8, 11.1], "RPBE": [-0.66, 0.31, 10.2, 10.7, 11.0], "bonds_at_the_saddle": "Mo–C 3.16 Å", "log10_prefactor": 13.4}, {"step": "Mo(Cp)* → Mo(cyclo[CCHCHCHCH])* + H*", "values": "as above"}, {"step": "Mo(cyclo[CCHCHCHCH])* → Mo* + cyclo[CCHCHCHCH]*", "values": "as above"}, {"step": "(Cp)* → cyclo[CCHCHCHCH]* + H*", "values": "as above"}, {"step": "cyclo[CCHCHCHCH]* → CHCHCHCHC*", "times": "2", "values": "as above"}, {"step": "CHCHCHCHC* → CHCHC* + C2H2*", "times": "2", "values": "as above"}, {"step": "CHCHC* → CHC* + CH*", "times": "2", "values": "as above"}, {"step": "C2H2* → CHC* + H*", "times": "2", "values": "as above"}, {"step": "CHC* → C2* + H*", "times": "4", "values": "as above"}, {"step": "CH* → C* + H*", "times": "2", "values": "as above"}, {"step": "2 H* → H2*", "times": "6", "values": "as above"}, {"step": "H2* → H2(g)", "times": "6", "values": "as above"}, {"step": "Mo* → Mo(s)", "values": "as above"}]}, "by_thermodynamics": {"about": "Each reactant's most favourable overall reaction by itself or with the film, whatever its rate, among the calculated solids and this network's gases, by rev-vdW-DF2's free energy at 300 °C.", "MoH2Cp2": {"reaction": "19 Mo(s) + MoH2Cp2(g) → 10 Mo2C(s) + 6 H2(g)", "electronic energy, and free energy at 200, 300 and 400 °C with each gas at 1 bar, in eV": {"rev-vdW-DF2": [-7.08, -11.15, -11.71, -12.3], "r²SCAN+rVV10": [-6.01, -10.07, -10.64, -11.23], "optB88-vdW": [-6.64, -10.7, -11.27, -11.86], "RPBE": [-4.25, -8.32, -8.88, -9.47]}, "agreement": "The functionals agree on the sign at 300 °C, where they differ by up to 2.83 eV, or 27% of its mean size."}, "O3": {"reaction": "3/2 Mo(s) + O3(g) → 3/2 MoO2(s)", "electronic energy, and free energy at 200, 300 and 400 °C with each gas at 1 bar, in eV": {"rev-vdW-DF2": [-10.72, -9.65, -9.43, -9.23], "r²SCAN+rVV10": [-11.53, -10.45, -10.24, -10.03], "optB88-vdW": [-11.21, -10.13, -9.92, -9.71], "RPBE": [-9.26, -8.18, -7.97, -7.76]}, "agreement": "The functionals agree on the sign at 300 °C, where they differ by up to 2.27 eV, or 24% of its mean size."}, "H2": "none"}, "decomposition_in_the_gas": {"method": "Single points in Gaussian bases in our DFT code, on PBE0-D3(BJ) structures, for the single steps that a search with the learned potential OrbMol-v2 found likeliest. Saddles have transition-state theory's rates, and bonds that break without one a ceiling, from rejoining at every collision. The rates are for 10 Pa of the vapour in 100 Pa of N2, and are forward ones alone, so less is lost where the products rejoin. Surfaces, chains and routes of several steps aren't counted, and can be far faster. Against 5 measured rates of silanes' and aluminium alkyls' eliminations at high pressure, the rates were off by a mean factor of 18.1 in ωB97M-V, 19.8 in PBE0-D3(BJ) and 86.0 in r²SCAN-D4. As free-energy barriers, in ωB97M-V, 8 differences between them of over 0.2 eV (0.68 on average) were 29% off, and 100% had the right sign. So ωB97M-V missed our pass mark (tenfold, with differences under 50% off and 85% right in sign). No transition metal's rate was checked, nor the slowing at low pressure. These rates aren't in the simulation.", "MoH2Cp2": {"fastest_at_400_°C": "MoH2Cp2 → MoCp2 + H2", "doubts": ["Some of these results are doubtful; see the notes after them."], "log10 of a ceiling on the calculated channels' forward rate per second at 200, 300 and 400 °C": {"ωB97M-V": [-1.3, 1.6, 3.7], "PBE0-D3(BJ)": [-1.9, 1.2, 3.3], "r²SCAN-D4": [-2.4, 0.8, 3.0], "ωB97M(2)": [-4.0, -0.6, 1.8]}, "notes_on_the_results": {"doubts": ["The fastest channel, MoH2Cp2 → MoCp2 + H2, needs a change of spin, so its real rate may be lower by many powers of ten.", "CCSD(T)'s barrier of MoH2Cp2 → MoCp2 + H2 isn't given, as its restricted orbitals can't hold opposed spins."]}}, "O3": {"fastest_at_400_°C": "O3 → O2 + O", "log10 of a ceiling on the calculated channels' forward rate per second at 200, 300 and 400 °C": {"ωB97M-V": [0.5, 1.8, 2.7], "PBE0-D3(BJ)": [0.5, 1.8, 2.7], "r²SCAN-D4": [-1.4, 0.2, 1.4], "ωB97M(2)": [0.3, 1.6, 2.5], "CCSD(T)": [-1.6, 0.1, 1.3]}}, "H2": {"fastest_at_400_°C": "H2 → 2 H", "log10 of a ceiling on the calculated channels' forward rate per second at 200, 300 and 400 °C": {"ωB97M-V": [-39.8, -31.6, -25.8], "PBE0-D3(BJ)": [-38.0, -30.1, -24.5], "r²SCAN-D4": [-39.4, -31.3, -25.6], "ωB97M(2)": [-39.8, -31.6, -25.8], "CCSD(T)": [-40.2, -31.9, -26.1]}}}}, "simulated_growth": {"about": "Simulated every 25 °C. Growth is the metal's atoms a nm² in the last cycle, and counts from 0.15. It's unlimited, as in chemical vapour deposition, if it's over 30 or if a dose of the precursor by itself still deposits over a quarter as much after 200 to 1,900 s of it, on the shared steps, which lack any traps or routes that this cycle's add. That deposit may then still be changing, by tenfold or more. What one reactant deposits otherwise is named at about that share, and etching is a net loss of the metal. Such rates assume an endless supply of gas. Self-limited growth needn't be saturated, since the cycle may clear the residues that stop a reactant by itself. A window is where growth is self-limited, the metal's share of the deposit is within 9 at.% of the film's, the precursor doesn't go on depositing with its residues, and no foreign solid is named. One is named only if it's favoured at the end of every dose (in unlimited growth, of the precursor's), among the elements and the incomplete set of compounds, nearly all binary, that were calculated. The face also has to hold over one atom a nm² of each of its foreign elements, even if only in whole ligands, so a solid may be favoured within a window too. Of several, the one that gains most for each of its atoms is named, though another may be more stable. Where the cycles swing, and no solid passes that test in all of them, one that passes it in over half of them is named. All four functionals put every checked deposition from a halide, a carbonyl or RuO4 too far uphill, by about half of its enthalpy's mean size, so a lack of growth, or etching, may be false even where they agree.", "doubt": "In the model all sites are alike, and each fragment and top has the best place that was found, so on this face every site can act as the step's edge, and the terraces have no paths of their own. As the precursor lands, a ligand already lets go of much of its hold on the metal, so its binding includes that, and its first barriers aren't those of the whole molecule. Whether a search finds such a form is partly chance, and can make similar precursors' binding differ by over 2 eV. The precursor's carbon has no sink in the model's main runs, so any that stays shuts the face, and limits the growth by assumption. A lack of deposition by the precursor alone, or a window's upper end, is therefore no sign that it's stable. In the other limit, if its carbon can also become graphite with no barrier, which may be too easy, the precursor alone first goes on depositing at 150 °C in rev-vdW-DF2. Only bare C atoms and chains become graphite, so any other fragments can jam the face, and delay that by over 100 K. MoO3 leaves as fast as its vapour pressure in the model allows at 300 to 375 °C in RPBE. That rate is an upper bound, and the pressure can be several powers of ten off, so any etching, onset or end of growth there is unsure. At 100 °C in rev-vdW-DF2 the cycles don't settle, but swing, and their mean is given. Such swings need the model's uniform layer, and may not be real. Up to 400 °C the film is etched as MoO3 in only some functionals (350 to 400 °C in RPBE), so that may be their error. At 350 °C that gas's vapour pressure is about 1e-16 Pa in rev-vdW-DF2, 1e-20 Pa in r²SCAN+rVV10, 1e-17 Pa in optB88-vdW and 1e-5 Pa in RPBE. Near or below the simulated amounts of O*, DFT's layers rebuild the face or react, so their saturation is unsure, and a real face may go on reacting. Whether rev-vdW-DF2 has a window rests on which adsorbates are assumed to crowd each other.", "rev-vdW-DF2": {"outcomes": {"50 to 75 °C": "no growth of Mo, with solid MoO2 favoured", "100 to 250 °C": "self-limited growth, with solid MoO2 favoured", "275 to 650 °C": "self-limited growth"}, "°C": [100, 150, 200, 250, 300, 350, 400], "Mo in a cycle": [0.57, 1.6, 1.9, 2.0, 2.0, 2.0, 1.8], "Mo from the precursor alone, with no sink for its carbon": [0, 0, 0, 0, 0, 0, 0], "Mo from the precursor alone, if its residues can form solids, and its carbon graphite, with no barrier": [0, 3.0, 3.3, 12, 180, 140000, 130000], "where_the_layer_swings_from_cycle_to_cycle_so_that_the_last_ones'_mean_is_given": "100 °C", "C left in broken ligands by its first dose": [15, 16, 16, 16, 15, 13, 13], "at_75_°C_where_the_cycles_give_no_growth": {"left_on_each_nm2": {"O*": 22, "H*": 11, "CHCHC*": 1.9, "MoO(Cp)*": 1.1}}}, "r²SCAN+rVV10": {"outcomes": {"50 to 125 °C": "no growth of Mo, with solid MoO2 favoured", "150 to 325 °C": "self-limited growth, with solid MoO2 favoured", "350 to 650 °C": "self-limited growth"}, "°C": [100, 150, 200, 250, 300, 350, 400], "Mo in a cycle": [0, 1.4, 1.6, 1.9, 1.9, 1.9, 1.9], "Mo from the precursor alone, with no sink for its carbon": [0, 0, 0, 0, 0, 0, 0], "Mo from the precursor alone, if its residues can form solids, and its carbon graphite, with no barrier": [0, 0, 3.0, 3.3, 10, 110, 1100], "C left in broken ligands by its first dose": [15, 16, 16, 16, 15, 14, 13], "at_125_°C_where_the_cycles_give_no_growth": {"left_on_each_nm2": {"O*": 22, "H*": 11, "CHCHC*": 3.0, "CCO*": 2.3}, "most_limiting_step": "CCO* → CO* + C*, in the dose and purge of H2. Its barrier on the bare face is 0.98 eV. Made ten times faster both ways, it raises the growth a few cycles later from -6.2e-06 to 0.83, the most of 32 tried that pile up no residue. "}}, "optB88-vdW": {"outcomes": {"50 to 75 °C": "no growth of Mo, with solid MoO2 favoured", "100 to 275 °C": "self-limited growth, with solid MoO2 favoured", "300 to 650 °C": "self-limited growth"}, "°C": [100, 150, 200, 250, 300, 350, 400], "Mo in a cycle": [0.38, 0.21, 2.0, 2.1, 2.1, 1.9, 1.9], "Mo from the precursor alone, with no sink for its carbon": [0.021, 0, 0, 0, 0, 0, 0], "Mo from the precursor alone, if its residues can form solids, and its carbon graphite, with no barrier": [0.0068, 0, 3.0, 3.6, 17, 210, 2000], "C left in broken ligands by its first dose": [10, 16, 16, 16, 16, 16, 15], "at_75_°C_where_the_cycles_give_no_growth": {"left_on_each_nm2": {"O*": 22, "H*": 10, "MoO(Cp)*": 1.7, "CHCHO*": 0.79}, "most_limiting_step": "None was confirmed. Making CCO* → CO* + C* ten times faster both ways raises the growth a few cycles later from 8.4e-08 to 2e-06, the most of 31 tried that pile up no residue, but that gain fades. Over the last 20 of 200 more cycles the mean growth is 1.2e-08 with that haste, and 2.6e-08 without. No other step was followed so long."}}, "RPBE": {"outcomes": {"50 to 225 °C": "no growth of Mo, with solid Mo4O11 favoured", "250 °C": "self-limited growth, with solid Mo4O11 favoured", "275 to 325 °C": "self-limited growth", "350 to 650 °C": "etching"}, "°C": [100, 150, 200, 250, 300, 350, 400], "Mo in a cycle": [0, 0, 0, 1.4, 1.2, -1.4, -1.9], "Mo from the precursor alone, with no sink for its carbon": [0, 0, 0, 0, 0, 0, 0], "Mo from the precursor alone, if its residues can form solids, and its carbon graphite, with no barrier": [0, 0, 0.043, 1.0, 6.6, 67, 500], "C left in broken ligands by its first dose": [12, 12, 13, 12, 12, 12, 12], "at_225_°C_where_the_cycles_give_no_growth": {"left_on_each_nm2": {"MoO3*": 3.7, "O*": 2.2, "MoO(Cp)*": 2.2, "H*": 0.085}, "most_limiting_step": "The face is still slowly filling with C, of which the doses remove less than they bring."}}, "rev-vdW-DF2, if every adsorbate crowds every other": {"50 to 100 °C": "no growth of Mo, with solid MoO2 favoured", "125 to 250 °C": "no growth of Mo, with solid C favoured", "275 to 375 °C": "no growth of Mo, with solid MoO2 favoured", "400 °C": "self-limited growth, with solid MoC favoured", "425 to 650 °C": "no growth of Mo, with solid MoO2 favoured"}}, "one_simulated_cycle": {"about": "Cycle 5 of rev-vdW-DF2's simulation at 350 °C, on each nm². Only the largest amounts are given.", "doses": [{"dose": "MoH2Cp2", "gases_given_off_less_taken_up": {"H2(g)": 11, "CO(g)": 6.4, "MoH2Cp2(g)": -2.0, "CO2(g)": 0.31, "CpH(g)": 0.17}, "left_after_its_purge": {"O*": 12, "C2*": 4.8, "C*": 2.6, "MoO2*": 0.29}}, {"dose": "O3", "gases_given_off_less_taken_up": {"O2(g)": 23000000, "O3(g)": -15000000, "CO2(g)": 12, "CO(g)": 0.36}, "left_after_its_purge": {"O*": 20, "MoO3*": 0.29}}, {"dose": "H2", "gases_given_off_less_taken_up": {"H2(g)": -1.4, "H2O(g)": 1.4}, "left_after_its_purge": {"O*": 19, "MoO3*": 0.27}}]}, "simulated_window_up_to_400_°C": {"rev-vdW-DF2": "275 to 400 °C", "r²SCAN+rVV10": "350 to 400 °C", "optB88-vdW": "300 to 400 °C", "RPBE": "275 to 325 °C", "agreement": "All have one, but no temperature is in all of them.", "rev-vdW-DF2, if every adsorbate crowds every other": "none", "rev-vdW-DF2, if the steps whose tops weren't found have no barrier": "275 to 400 °C", "what the precursor's own deposition leaves of each window if its carbon can also become graphite with no barrier": {"rev-vdW-DF2": "none", "r²SCAN+rVV10": "none", "optB88-vdW": "none", "RPBE": "none"}, "caveat": "Within rev-vdW-DF2's window, a long dose of the precursor by itself favours solid C. It might go on decomposing on that solid, which the model can't show, so a real window may end far lower.", "solids_within_a_cycle": "At 350 °C rev-vdW-DF2 favours solid C after MoH2Cp2, by 0.66 eV an atom; and MoO2 after O3, by 1.69 eV an atom; and MoO2 after H2, by 0.41 eV an atom. The model keeps such atoms on top, for another dose to remove, so a real film may be less pure, or that solid.", "self-limited growth, without the window's other conditions": {"rev-vdW-DF2": "100 to 400 °C", "r²SCAN+rVV10": "150 to 400 °C", "optB88-vdW": "100 to 400 °C", "RPBE": "250 to 325 °C"}}}